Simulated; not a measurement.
{"formula": "CaGd2O4", "space_group": "Pnma", "property": "electronic permittivity and Born charges", "method": {"name": "HSE06 perturbation theory, with the ions held, on the structure from r²SCAN, in its magnetic order", "program": "dft", "known_error": "In our tests of HSE06 on 15 magnetic insulators, beside four in which it gave no value or didn't finish, the electronic permittivity was typically 6% from the measured one, and no crystal's mean error was much over 10%, except in two compounds of Eu, whose values were 20 and 51% too high."}, "notes": ["The indices and the reflectance, at normal incidence, hold well below the gap and above the vibrations, and the polarisability is by Clausius and Mossotti's relation. A single permittivity is a mean over directions, and the single index and the reflectance follow from the mean electronic permittivity. The principal indices are listed lowest first, and the birefringence is their spread.", "Tensors have x along a and y in the plane of a and b, and a Born tensor is that of the atom at its site's listed position, with a row for each direction of the field. An element's sites are numbered in the structure's order.", "The structure's stability wasn't tested in HSE06.", "The remaining notes are on the crystal's structure and ground state.", "The gap in r²SCAN is typically 20 to 30% too narrow, by our tests.", "r²SCAN can choose the wrong magnetic order, or give one to a crystal that really has none."], "caution": "Some of these results are doubtful; see the notes after them.", "structure": {"cell": {"a": 9.758, "b": 3.44, "c": 11.807}, "sites": [["Ca", "4c", 0.2537, 0.25, 0.1467], ["Gd", "4c", 0.0646, 0.25, 0.8828], ["Gd", "4c", 0.0984, 0.25, 0.3919], ["O", "4c", 0.0182, 0.25, 0.2101], ["O", "4c", 0.0661, 0.25, 0.5868], ["O", "4c", 0.2728, 0.25, 0.8055], ["O", "4c", 0.3519, 0.25, 0.5109]], "relaxed_in": "r²SCAN", "starting_structure": "a calculated one from the Alexandria database"}, "values": {"electronic_permittivity": 3.94, "refractive_index": 1.99, "principal_refractive_indices": [1.969, 1.974, 2.014], "birefringence": 0.045, "reflectance_below_the_gap": 0.109, "electronic_polarisability_Å3_per_formula_unit": 11.7, "electronic_permittivity_tensor": [[3.9, 0, 0], [0, 4.06, 0], [0, 0, 3.88]], "born_charges_e": [{"site": "Ca", "mean": 2.48, "tensor": [[2.58, 0, -0.02], [0, 2.39, 0], [-0.05, 0, 2.46]]}, {"site": "Gd1", "mean": 3.81, "tensor": [[3.69, 0, -0.13], [0, 4.28, 0], [0.06, 0, 3.45]]}, {"site": "Gd2", "mean": 3.82, "tensor": [[3.57, 0, -0.23], [0, 3.88, 0], [-0.14, 0, 4.02]]}, {"site": "O1", "mean": -2.6, "tensor": [[-2.06, 0, -0.55], [0, -2.8, 0], [-0.63, 0, -2.94]]}, {"site": "O2", "mean": -2.48, "tensor": [[-2.4, 0, 0.16], [0, -2.64, 0], [0.22, 0, -2.41]]}, {"site": "O3", "mean": -2.54, "tensor": [[-2.88, 0, 0.02], [0, -2.6, 0], [0, 0, -2.13]]}, {"site": "O4", "mean": -2.49, "tensor": [[-2.5, 0, -0.09], [0, -2.52, 0], [-0.09, 0, -2.45]]}]}, "ground_state": {"method": "r²SCAN", "program": "dft", "energy_above_hull_meV_per_atom": 75, "magnetic_order": "antiferromagnetic"}, "notes_on_the_results": {"notes": ["Those differ slightly, which adds to the error of any difference between the runs, and can by itself fail a check.", "The field's k-mesh was a little too coarse. So HSE06's response is corrected by half of the change that PBEsol shows from that mesh to a converged one, since HSE06's electronic permittivity changed by about that share in our tests. Uncorrected, the mean electronic permittivity is 3.89."]}, "run_times": {"this_property": ["HSE06 single point (28 atoms, 6 k-points, spin-polarised): 99 s on 16 vCPUs (Intel Xeon).", "HSE06 DFPT permittivity and Born charges with their ground state (28 atoms, 6 k-points, spin-polarised): 31 min on 16 vCPUs (Intel Xeon).", "PBEsol single point (28 atoms, 24 k-points, spin-polarised): 43 s on 4 vCPUs (AMD EPYC).", "PBEsol single point (28 atoms, 96 k-points, spin-polarised): 23 s on 16 vCPUs (Intel Xeon).", "PBEsol single point with band energies, 2 runs (28 atoms, 96 k-points, spin-polarised): 26 s (bands at 15 k-points) and 2.5 min (bands at 66 k-points) on 16 vCPUs.", "PBEsol DFPT permittivity and Born charges with their ground state (28 atoms, 6 k-points, spin-polarised): 2.2 min on 16 vCPUs (Intel Xeon).", "PBEsol DFPT permittivity and Born charges with their ground state (28 atoms, 24 k-points, further k-points of its own for the field's response, spin-polarised): 2.1 min on 16 vCPUs (Intel Xeon).", "Together these used 11 vCPU-hours."]}}